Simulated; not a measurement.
{"formula": "BiScS3", "space_group": "P2_1/m", "property": "Seebeck coefficient against doping and temperature", "of": {"carriers": "electrons"}, "method": {"name": "Boltzmann equation at a constant relaxation time, on r²SCAN's bands with spin–orbit coupling and without rVV10", "program": "The DFT code and BoltzTraP2 26.3.1", "known_error": "In our only tests with gaps over 1 eV in r²SCAN, on three oxides and TiCoSb, whose gaps reach 2.2 eV, it fell short of all 14 measured coefficients, typically by a third. Our checks add no k-points between the lines that a note describes, so a value can occasionally be off by several times what they show, above all where many bands cross near an edge, as in a supercell."}, "notes": ["Each mass is that of one parabolic band with as many electrons and the same conductivity or Seebeck coefficient. Those are of the electrons alone, and count the undoped crystal's own among them.", "While one sign of carrier conducts, the coefficient depends on how the relaxation time changes with energy, and not on its length. The second set of values has scattering in proportion to the density of states, which in doped crystals missed measurements by more, nearly always falling short, and sometimes had the wrong sign.", "The highest power factor is sought among the dopings of 10¹⁷ to 10²¹ per cm³ that give the coefficient the carriers' own sign, and leave the Fermi level within 0.5 eV of the gap.", "Doping only moves the Fermi level in the static crystal's bands, which is crude at 10²¹ per cm³. Phonon drag and polarons are left out, and whether the crystal can be so doped or so heated isn't calculated.", "The remaining notes are on the crystal's structure and ground state.", "Without spin–orbit coupling, the gap in r²SCAN+rVV10 of a compound of Pb, Bi or Po can be far wider than the real one, as it is in PbTe and Bi₂Te₃.", "With spin–orbit coupling a gap in r²SCAN+rVV10 is usually too narrow, so it needn't be nearer the real one than the gap without."], "caution": "Some of these results are doubtful; see the notes after them.", "structure": {"cell": {"a": 6.365, "b": 3.831, "c": 10.6, "beta": 103.85}, "sites": [["Bi", "2e", 0.1316, 0.25, 0.1599], ["Sc", "2e", 0.2622, 0.25, 0.5174], ["S", "2e", 0.5184, 0.25, 0.3557], ["S", "2e", 0.7262, 0.25, 0.9698], ["S", "2e", 0.9536, 0.25, 0.6301]], "relaxed_in": "r²SCAN+rVV10", "starting_structure": "a calculated one from the Alexandria database"}, "values": {"net_doping_per_cm3": [1e+18, 1e+19, 1e+20, 1e+21], "seebeck_coefficient_microvolt_per_K": {"300 K": [-546, -349, -160, -21], "600 K": [-614, -416, -220, -41], "900 K": [-566, -449, -252, -60]}, "seebeck_coefficient_with_scattering_by_density_of_states_microvolt_per_K": {"300 K": [-512, -316, -140, -5], "600 K": [-592, -394, -200, -18], "900 K": [-539, -427, -230, -35]}, "seebeck_coefficient_by_axis_microvolt_per_K": {"best conducting": {"300 K": [-550, -353, -162, -15], "600 K": [-614, -415, -218, -54], "900 K": [-561, -443, -244, -75]}, "second": {"300 K": [-543, -346, -158, -28], "600 K": [-616, -418, -223, -26], "900 K": [-598, -456, -259, -39]}, "third": {"300 K": [-505, -307, -116, -35], "600 K": [-581, -384, -194, -103], "900 K": [198, -452, -287, -216]}}, "conductivity_over_relaxation_time_1e18_per_ohm_m_s": {"300 K": [0.037, 0.37, 3.5, 25], "600 K": [0.033, 0.33, 3.2, 23], "900 K": [0.033, 0.3, 2.9, 21]}, "conductivity_over_relaxation_time_by_axis_1e18_per_ohm_m_s": {"best conducting": {"300 K": [0.057, 0.57, 5.6, 38], "600 K": [0.052, 0.52, 5.1, 36], "900 K": [0.051, 0.46, 4.4, 33]}, "second": {"300 K": [0.053, 0.52, 4.9, 37], "600 K": [0.047, 0.47, 4.5, 34], "900 K": [0.046, 0.42, 4.1, 29]}, "third": {"300 K": [0.0012, 0.012, 0.093, 0.43], "600 K": [0.00079, 0.0078, 0.069, 0.46], "900 K": [0.0016, 0.0067, 0.063, 0.63]}}, "undoped_seebeck_coefficient_microvolt_per_K": {"600 K": 37, "900 K": 9}, "undoped_seebeck_coefficient_with_scattering_by_density_of_states_microvolt_per_K": {"600 K": 146, "900 K": 36}, "undoped_seebeck_coefficient_by_axis_microvolt_per_K": {"best conducting": {"600 K": 68, "900 K": 4}, "second": {"600 K": -259, "900 K": -149}, "third": {"600 K": 964, "900 K": 702}}, "undoped_conductivity_over_relaxation_time_1e18_per_ohm_m_s": {"600 K": 0.00029, "900 K": 0.014}, "undoped_conductivity_over_relaxation_time_by_axis_1e18_per_ohm_m_s": {"best conducting": {"600 K": 0.00047, "900 K": 0.022}, "second": {"600 K": 0.00032, "900 K": 0.017}, "third": {"600 K": 8.6e-05, "900 K": 0.004}}, "undoped_carriers_of_each_sign_per_cm3": {"600 K": 4200000000000000.0, "900 K": 2.4e+17}, "fermi_level_above_the_conduction_band_bottom_eV": {"300 K": [-0.1, -0.04, 0.03, 0.25], "600 K": [-0.26, -0.14, 0.0, 0.24], "900 K": [-0.42, -0.25, -0.06, 0.23]}, "conductivity_mass_in_electron_masses": {"300 K": [0.76, 0.76, 0.79, 1.1], "600 K": [0.85, 0.85, 0.87, 1.2], "900 K": [0.95, 0.95, 0.98, 1.3]}, "seebeck_mass_in_electron_masses": {"300 K": [1.5, 1.5, 1.4, 0.71], "600 K": [1.3, 1.3, 1.2, 0.68], "900 K": [1.1, 1.1, 1.1, 0.68]}, "highest_power_factor_over_relaxation_time_1e10_W_per_m_K2_s": {"300 K": 9.0, "600 K": 17, "900 K": 21}, "doping_at_that_power_factor_per_cm3": {"300 K": 1e+20, "600 K": 2e+20, "900 K": 2e+20}, "seebeck_coefficient_at_that_power_factor_microvolt_per_K": {"300 K": -163, "600 K": -175, "900 K": -183}, "gap_of_these_bands_eV": 1.06}, "ground_state": {"method": "r²SCAN+rVV10", "program": "dft", "energy_above_hull_meV_per_atom": 50, "magnetic_order": "none"}, "notes_on_the_results": {"notes": ["The undoped crystal's own electrons and holes change the coefficient by 10 μV/K or more up to 10¹⁸ per cm³ at 900 K, and the second set's often at heavier doping and lower temperature too. Those values hang on the gap, and on giving electrons and holes the same relaxation time. r²SCAN usually makes a gap too narrow. HSE06 gives these bands a gap of 1.39 eV.", "The bands have a gap of 1.06 eV, against a gap of 1.36 eV without spin–orbit coupling.", "Within 0.3 eV of their bottom, the conduction bands have minima at the zone-boundary point k = (0.5, 0, −0.5) (one valley). Here k is in the reciprocal axes of the conventional cell. Valleys with a barrier of under 15 meV between them count as one. Where two bands cross, the interpolation can make the crossing look like a valley.", "The sums count the calculated bands' states within 1.2 eV of the band edges, with BoltzTraP2's limit on the Fermi function's argument (fd._FD_XMAX) set to 60. For the second set, our script finds the mean squared velocity at each energy in bins of 0.005 meV, on up to eight randomly shifted k-meshes.", "BoltzTraP2 interpolated the bands from 781 k-points that symmetry leaves distinct, and misses further points near the edges by about 1 meV. The crystal's lattice planes lie up to 10.3 Å apart, so each k-point near a band edge was put on a line of 12 across the zone, at right angles to those planes. As a check, the sums were repeated with lines of half as many, and with a Fourier series that is smoother from one line to the next, each time with other random shifts. That changes the given tables of Seebeck coefficients and conductivities by 1% or less, with a coefficient's size taken as at least 86 μV/K and at most 500.", "The undoped values hang on the gap, and the coefficient above all on the assumption that electrons and holes have the same relaxation time. At 600 K they hold only for a perfect crystal, since a real one's defects can outnumber so few carriers. At 300 K so few carriers cross the gap that they aren't given.", "The values without an axis are for grains of all orientations side by side. In so low a symmetry the axes are the conductivity's principal ones, which are found anew at each doping and temperature. It can conduct under 5% as well along the third as it does at best, so the coefficient there is of little use, and a few carriers of the other sign can set it."]}, "run_times": {"this_property": ["r²SCAN single point, 2 runs (10 atoms): 9 s (36 k-points) and 20 s (150 k-points) on 4 vCPUs (AMD EPYC).", "r²SCAN single point with band energies (10 atoms, 36 k-points, bands at 101 k-points): 8 s on 16 vCPUs (AMD EPYC).", "r²SCAN single point with band energies, 2 runs (10 atoms, 36 k-points): 10 s (bands at 24 k-points) and 13 s (bands at 10 k-points) on 4 vCPUs (AMD EPYC).", "r²SCAN+SOC single point with band energies, 5 runs (10 atoms, 36 k-points): from 19 s (bands at 48 k-points) to 71 s (bands at 192 k-points) on 16 vCPUs, summing to 3.9 min.", "BoltzTraP2, band interpolation and Boltzmann transport, 3 runs (10 atoms, 8 bands): from 12 s (781 irreducible k-points) to 15 s (676 irreducible k-points) on 4 vCPUs (AMD EPYC), summing to 41 s.", "BoltzTraP2, band interpolation and search for valleys (10 atoms, 8 bands, 404 irreducible k-points): 4 s on 4 vCPUs (AMD EPYC).", "Together these used 71 vCPU-minutes."]}}